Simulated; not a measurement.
{"formula": "(C10H10N2I)(PF6)", "space_group": "C2/m", "property": "band gap under pressure", "method": {"name": "r²SCAN+rVV10, from cells of slightly less and more volume with the shape and atoms relaxed, at 0 K", "program": "dft", "known_error": "In our tests of r²SCAN on nine mostly stiff crystals without moments, the gap's dE/d ln V was on average 1.0 eV from the measured one and its dE/dP 7 meV per GPa, though a soft crystal's error per GPa can be many times that."}, "notes": ["Its molecules, chains or layers are only weakly bound to one another, so the modulus, and any slope per GPa, is rough.", "The slopes leave out spin–orbit coupling, which can change them.", "The remaining notes are on the crystal's structure and ground state.", "In a crystal of molecules, the gap in r²SCAN+rVV10 was typically 35 to 45% narrower than by G₀W₀ in our tests.", "With spin–orbit coupling a gap in r²SCAN+rVV10 is usually too narrow, so it needn't be nearer the real one than the gap without."], "caution": "Some of these results are doubtful; see the notes after them.", "structure": {"cell": {"a": 13.585, "b": 6.497, "c": 8.157, "beta": 105.55}, "sites": [["C", "4i", 0.17, 0, 0.4872], ["C", "4i", 0.1675, 0, 0.6565], ["C", "4i", 0.2636, 0, 0.4507], ["C", "4i", 0.2588, 0, 0.784], ["C", "4i", 0.3501, 0, 0.7391], ["H", "4i", 0.101, 0, 0.3835], ["H", "4i", 0.0956, 0, 0.6895], ["H", "4i", 0.2701, 0, 0.3213], ["H", "4i", 0.2596, 0, 0.9171], ["H", "4i", 0.4236, 0, 0.8322], ["P", "2a", 0, 0, 0], ["N", "4i", 0.3511, 0, 0.5754], ["I", "2d", 0, 0.5, 0.5], ["F", "4i", 0.1219, 0, 0.0883], ["F", "8j", 0.0153, 0.176, 0.8686]], "relaxed_in": "r²SCAN+rVV10", "starting_structure": "a measured one from the Crystallography Open Database"}, "values": {"gap_slope_with_pressure_meV_per_GPa": -65.3, "gap_slope_with_log_volume_eV": 0.72, "least_direct_gap_slope_with_log_volume_eV": 0.71, "hydrostatic_bulk_modulus_GPa": 11.1}, "ground_state": {"method": "r²SCAN+rVV10", "program": "dft", "energy_above_hull_meV_per_atom": 203, "band_gap_eV": 3.8, "band_gap_with_spin_orbit_eV": 3.69, "magnetic_order": "none"}, "notes_on_the_results": {"notes": ["With 2% less and more volume (steps of 0.02 in ln V), and the shape and atoms relaxed, the pressure changes by +0.24 and −0.21 GPa, which is a bulk modulus of 11.1 GPa. Each 1% of volume changes a by 0.12%, b by 0.55% and c by 0.33%, and the angles too.", "The r²SCAN+rVV10 gap changes by −15 meV when squeezed and by +14 meV when stretched, so dE/d ln V is 0.72 eV and dE/dP is −65.3 meV per GPa.", "The gap stays direct, so the least direct gap has nearly the same slope.", "Its elastic constants didn't settle whether the structure is mechanically stable, and these results are for it with its symmetry kept.", "A slope of under 1 eV in the volume is within the method's error, so even its sign is unsure.", "The remaining notes are on the crystal's structure and ground state.", "Its volume ends 7% smaller than in the measured structure from which it began. The calculation leaves out thermal and zero-point expansion."]}, "run_times": {"this_property": ["r²SCAN+rVV10 relaxation in a fixed cell, 9 runs (30 atoms, 120 k-points): from 12 s (2 steps) to 45 s (6 steps) on 16 vCPUs (Intel Xeon), summing to 3.9 min.", "r²SCAN+rVV10 single point with band energies, 3 runs (30 atoms, 30 k-points, bands at 50 k-points): 11 to 16 s each on 16 vCPUs (Intel Xeon), summing to 38 s.", "Together these used 72 vCPU-minutes."]}}